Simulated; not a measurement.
{"formula": "Sc6CoTe2", "space_group": "P-62m", "property": "orbital make-up of the electronic states", "method": {"name": "r²SCAN, with Löwdin's projections of the states", "program": "our DFT code", "known_error": "In our tests on 61 crystals, our DFT code and VASP agreed within 0.05 eV on a centre and 1 point on a share nine times in ten, but another choice of orbitals often changes a share by 10 to 60% of itself, and typically moves a centre by 0.1 eV, or by 0.3 for an early metal's d and 0.7 for a metal's p."}, "notes": ["Our DFT code projects the states on free atoms' orbitals, made orthogonal by Löwdin's method, and our own script averages over energy, so counts and shares are approximate.", "A shell's centre is the mean energy of the middle 80% of its filled states, over all its element's atoms, and its marks are the means around their 10% and 90% points. Its count includes its share of the bonds, so a formally empty shell has one too.", "Energies are from the Fermi level, and states are counted down to −12 eV, or −17 for Sc 3d, Te 5s and Te 5p. A shell may have gaps between its marks, so its centre is a mean and needn't be a level. Weight in a distant band can pull a mark far out, and the centre too.", "Densities of states are of both spins, and are converged to about 5%, except beside narrow peaks and in dips. Those at the Fermi level are averaged over about 0.1 eV, so beside a steep edge they take in its tail.", "The rest of the states lies in shells that aren't named, such as most elements' outer s, or in no orbital, as between the atoms. Most metals' empty p shells aren't projected on, so their neighbours' counts and shares take in part of that weight.", "The d shell of Sc is wide enough to take in part of the neighbours' states, so its weight in the filled states and at the Fermi level can be too high.", "These states are calculated without spin–orbit coupling, which would split Te 5p.", "The remaining notes are on the crystal's structure and ground state.", "r²SCAN can give a metal moments that are too large, or that the real one lacks, and can choose the wrong order."], "caution": "The crystal's structure or ground state is in some doubt; see the notes after the results.", "structure": {"cell": {"a": 7.714, "c": 3.793}, "sites": [["Sc", "3f", 0.3906, 0, 0], ["Sc", "3g", 0.7663, 0, 0.5], ["Co", "1a", 0, 0, 0], ["Te", "2d", "1/3", "2/3", 0.5]], "relaxed_in": "r²SCAN", "starting_structure": "a calculated one from the Materials Project"}, "values": {"filled_shells": {"Sc 3d": {"electrons_per_atom": 2.0, "centre_eV": -1.48, "lower_mark_eV": -4.7, "upper_mark_eV": -0.2}, "Co 3d": {"electrons_per_atom": 7.9, "centre_eV": -2.04, "lower_mark_eV": -2.6, "upper_mark_eV": -1.0}, "Te 5s": {"electrons_per_atom": 1.7, "centre_eV": -12.86, "lower_mark_eV": -13.3, "upper_mark_eV": -11.2}, "Te 5p": {"electrons_per_atom": 4.6, "centre_eV": -4.68, "lower_mark_eV": -5.9, "upper_mark_eV": -2.7}}, "states_at_the_fermi_level_per_eV_per_atom": 0.68, "mean_states_per_eV_per_atom_in_ranges_from_the_fermi_level": {"−1.5 to 0 eV": 0.86, "−0.3 to 0 eV": 0.99, "0 to 0.3 eV": 0.93, "0 to 1.5 eV": 0.98}, "shares_at_the_fermi_level_percent": {"Sc 3d": 79, "Co 3d": 8, "Te 5p": 1, "the rest": 11}, "states_at_the_fermi_level_per_eV_per_atom_of_its_element": {"Sc 3d": 0.81, "Co 3d": 0.52, "Te 5s": 0.003, "Te 5p": 0.04}}, "ground_state": {"method": "r²SCAN", "program": "our DFT code", "energy_above_hull_meV_per_atom": 0, "magnetic_order": "antiferromagnetic"}, "notes_on_the_results": {"notes": ["Within 1.5 eV of the Fermi level the density of states, per eV and atom and averaged over about 0.1 eV, is highest (1.36) at +1.25 eV. Within 1.5 eV of the Fermi level it is lowest (0.63) at −0.65 eV.", "The remaining notes are on the crystal's structure and ground state.", "In its magnetic order, a distortion shifts atoms by up to 0.07 Å, which is averaged out in the structure that is given."]}, "run_times": {"this_property": ["Our DFT code, r²SCAN single point with density of states, 2 runs (36 atoms, 108 k-points, 500-point k-mesh for the density of states, spin-polarised): 6.5 to 6.7 min each on 16 vCPUs (AMD EPYC)."]}}